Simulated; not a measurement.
{"material": "amorphous Si₉₁B₉ oxynitride with 85% N", "nominal_atomic_percent": {"B": 3.79, "N": 49.16, "O": 8.68, "Si": 38.37}, "how_its_cells_were_made": "The learned potential PET-MAD-S 1.6 cooled 6 melts of about 100 atoms (starting temperature 4000 to 4300 K) at 110 to 120 K/ps, with its pressure corrected to DFT's, to 45% of their starting temperature, and then to 300 K in a few ps. VASP, in r²SCAN+rVV10 without spin, then relaxed each glass's atoms and volume at 0 K. Springs kept the hot anions from pairing. So fast a quench leaves more disorder than a real glass has, and the composition may really crystallise or unmix.", "caution": "Some of these results are doubtful; see the notes after them.", "cell": "Number 4 of 6. One cell's values scatter about the glass's.", "atoms_in_the_cell": {"B": 4, "N": 48, "O": 8, "Si": 37}, "structure": {"method": "A learned potential's quench, last relaxed in r²SCAN+rVV10 by our DFT code.", "cubic_cell_side_angstrom": 10.242, "positions_angstrom": {"B": [[3.54, 7.29, 5.77], [7.86, 2.15, 5.54], [3.35, 6.98, 0.47], [1.74, 9.12, 2.5]], "N": [[3.5, 6.48, 1.79], [9.51, 10.09, 0.53], [4.37, 0.8, 4.65], [7.45, 4.03, 1.5], [5.99, 7.44, 7.88], [3.02, 1.07, 6.88], [2.27, 6.63, 9.78], [10.06, 3.75, 2.95], [5.11, 10.23, 8.67], [2.03, 9.72, 3.62], [0.89, 9.69, 6.17], [2.2, 4.2, 0.47], [4.29, 3.36, 5.36], [6.83, 0.43, 3.85], [6.54, 2.02, 6.36], [0.99, 1.96, 9.44], [3.37, 1.87, 9.58], [9.78, 5.2, 0.27], [3.1, 6.72, 7.09], [8.88, 8.34, 6.92], [8.9, 1.16, 5.44], [9.83, 7.75, 9.41], [2.09, 4.65, 5.76], [4.38, 7.61, 9.89], [3.51, 8.73, 5.7], [6.35, 4.47, 7.02], [6.52, 9.54, 6.28], [1.43, 1.85, 1.81], [9.76, 4.26, 5.8], [1.47, 8.51, 1.36], [8.61, 3.19, 8.17], [1.71, 2.31, 4.67], [0.75, 5.11, 8.08], [6.15, 2.56, 9.41], [2.83, 4.12, 3.08], [5.04, 4.38, 1.15], [8.9, 8.8, 4.51], [3.82, 6.49, 4.56], [6.13, 6.62, 2.66], [7.64, 3.23, 4.7], [7.07, 6.34, 0.06], [7.0, 6.85, 5.55], [5.44, 1.39, 1.3], [0.68, 2.19, 7.12], [4.67, 8.94, 3.04], [8.35, 5.87, 7.98], [7.41, 8.94, 9.3], [9.37, 0.41, 8.12]], "O": [[9.41, 0.85, 2.88], [6.7, 9.39, 1.54], [0.71, 6.97, 5.83], [2.5, 9.02, 8.27], [8.39, 5.6, 3.69], [5.84, 4.84, 4.35], [8.81, 7.96, 1.44], [9.27, 2.44, 0.71]], "Si": [[5.77, 0.06, 2.48], [3.13, 7.54, 8.61], [6.02, 3.65, 5.48], [6.87, 3.06, 7.94], [10.14, 8.36, 5.75], [5.96, 0.61, 5.36], [8.99, 4.2, 4.26], [3.42, 4.72, 4.65], [5.0, 1.24, 9.71], [8.01, 9.23, 0.71], [7.68, 8.4, 5.72], [1.62, 5.91, 6.75], [2.1, 2.48, 0.36], [4.52, 7.19, 3.0], [2.24, 1.72, 8.26], [10.09, 0.73, 6.56], [0.99, 3.35, 5.84], [6.14, 9.24, 7.92], [3.41, 4.76, 1.61], [2.53, 9.64, 6.75], [6.04, 7.45, 9.56], [8.75, 6.33, 9.62], [1.19, 5.3, 9.79], [9.76, 2.0, 8.61], [6.88, 6.05, 4.07], [6.11, 3.01, 0.88], [6.41, 5.44, 1.4], [9.18, 3.96, 1.39], [3.57, 9.57, 4.18], [10.23, 8.47, 0.7], [8.55, 0.18, 4.05], [1.46, 3.01, 3.1], [6.85, 6.13, 7.13], [9.01, 8.98, 8.46], [10.07, 1.18, 1.45], [9.38, 4.62, 7.47], [3.33, 1.95, 5.37]]}}, "density": {"method": "The volume that VASP's r²SCAN+rVV10 gave after the learned potential's quench.", "known_error": "It was 4% from the measured density (root mean square) in 45 oxide glasses and dense films.", "g_per_cm3": 2.91}, "thermal_conductivity": {"method": "Calculated by the harmonic theory of Allen and Feldman, in r²SCAN+rVV10 without spin, by our plane-wave PAW DFT code. That relaxed the cell's atoms again at its volume, to 0.003 eV/Å, and found its force constants by perturbation theory, at 500 eV and Γ. They were interpolated to 4×4×4 wavevectors, with the long-ranged forces of the Born charges. A mode's diffusivity sums its couplings to the others by the heat flux, and we gave that sum's delta function a Gaussian's standard deviation of 1.9 meV, which is four spacings of the lower half of the modes. The modes have Bose–Einstein statistics, and the structure is frozen at every temperature. Anharmonicity, the long free paths of sound waves, any electrons' heat and a film's interfaces are left out.", "known_error": "It usually reads low, and it failed its check on films. For about 55 bulk oxide glasses at room temperature, it gave a median 0.8 of the measured value, and 0.65 to 1.1 for eight in ten. About a quarter of those were measured as diffusivities, which we multiplied by our own heat capacities. For 19 oxide and nitride films the median was 0.8 too, but that range was 0.5 to 1.6, and it predicted the changes between one laboratory's films no better than assuming none. In–Zn and In–Ga–Zn oxides read 0.45 to 0.75, and no oxide of Hf or Zr could be checked. Other temperatures are nearly unchecked, and the cold values can be much lower still, as Si₃N₄'s was at 100 K.", "cautions": ["Some of these results are doubtful; see the notes after them."], "at_300_k_w_per_m_k": 1.29, "along_x_y_and_z_at_300_k_w_per_m_k": [1.25, 1.29, 1.33], "by_temperature_w_per_m_k": {"100 K": 0.447, "150 K": 0.739, "200 K": 0.974, "250 K": 1.15, "300 K": 1.29, "400 K": 1.48, "500 K": 1.59, "600 K": 1.67}, "notes_on_the_results": {"cautions": ["In this cell, halving or doubling the Gaussian changes the value at 100 K by 12%."]}}, "dielectric_response": {"method": "Perturbation theory in r²SCAN+rVV10 by our DFT code, on a shifted 2×2×2 mesh, with the ions' part from the harmonic modes at Γ. One soft mode can dominate that part in a cell.", "known_error": "These weren't themselves checked against measurements. In 356 oxide cells both constants were a median 2% above those of a method in VASP, whose static constant erred by about 25% against measured oxides. That one was 1.6 to 1.8 times too high for five of nine films with much La or Zr, and only 0.4 to 0.6 of the four highest measured constants, those of Nb₂O₅, SrTa₂O₆, LaLuO₃ and a bismuth borate.", "electronic_dielectric_constant": 3.86, "static_dielectric_constant": 7.82, "mean_born_charges_e": {"B": 1.98, "N": -2.38, "O": -2.01, "Si": 3.31}}, "notes_on_the_results": {"caution": ["In this cell, as last relaxed in r²SCAN+rVV10 by our DFT code, boron has only two neighbours within 2 Å at 1 of 4 sites. The learned potential's fast quench often leaves such atoms, which a real glass needn't have. In r²SCAN+rVV10, cells with them typically have a harmonic mode at 1,800 to 2,100 cm⁻¹, which cells without them lack."]}, "run_times": ["r²SCAN+rVV10 relaxation, perturbation theory with a field and Allen–Feldman sums in our DFT code (97 atoms): 306 s on 16 vCPUs (AMD EPYC)."]}